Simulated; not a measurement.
{"fragment": "Sc(CH3NCH2)(N(CH3)2)2", "formula": "ScC6H17N3", "face": "ScSi(010)", "about": "Part of a network of reactions for the thermal atomic layer deposition of ScSi on itself. The slab was cut from the crystal at rev-vdW-DF2's lattice (a = 3.975, b = 9.870, c = 3.658 Å), and is 7.6 Å thick, with its lowest 50% of atoms held and Sc and Si outermost. In rev-vdW-DF2 it had the lowest surface energy of 26 endings of 9 low-index faces that aren't polar, each in its smallest cell, at chemical potentials midway between those of the film's equilibria with its two neighbouring solids. In rev-vdW-DF2's tests of this slab with Cl, CO and an adatom, a finer k-mesh than the energies' moved an energy of adsorption by up to 0.01 eV (0.6%), a wider cell (where the site was the same) by 0.007 eV (0.3%), and more held layers by 0.02 eV (1.1%), where the percentages are of those energies' mean size. Its low work function can bring the program's warning of density in the vacuum, but 7.5 Å more vacuum moved the energies of HN(CH₃)₂, CH₃ and Br by at most 0.001 eV (0.1% of their binding).", "method": "Plane-wave PAW DFT. rev-vdW-DF2 made the structures and vibrations, from starts that learned potentials proposed, and r²SCAN+rVV10, optB88-vdW and RPBE are single points on those structures. optB88-vdW is close kin to rev-vdW-DF2, so their agreement shows little, and RPBE has no dispersion, so it binds large fragments too weakly. A star marks what is adsorbed. Each fragment is alone in its cell on a clean face, where a film that grows is crowded and rough. Energies are electronic, with no zero-point energy unless they say so. The slab is Sc44Si44, with its lowest 44 atoms held, in a cell of 1.60 nm² by 25 Å, with a dipole correction. Its k-mesh is 2×2 shifted for structures and 2×2 shifted for energies, which are extrapolated from a Gaussian smearing of 0.2 eV. Each energy had a search for lower electronic states. rev-vdW-DF2's also tested for a magnet, and the other methods have spin only where it found one. Free molecules and solids were relaxed in rev-vdW-DF2 too, in cells and meshes of their own, and each method has one cutoff for them and the slab. Atoms count as bonded within 1.22 times the sum of their covalent radii plus 0.1 Å, and hollows of different stacking aren't told apart. Wavenumbers are with the slab held still, so by the reduced mass the stretch of a bond to one of its atoms is too low, by up to about half where that atom is much the lighter.", "search": "The learned potential PET-MAD relaxed 112 starts, which were made by docking it at random sites. It then tried 96 changes to the lowest. Another learned potential relaxed 144 more starts. DFT relaxed 2 of the proposed structures.", "known_errors": ["Against 9 binding energies of H, O and small molecules on Ru, Rh and Ir, derived from measurements, the mean absolute error was 0.33 eV (29% of the mean size) in rev-vdW-DF2, 0.49 (43%) in r²SCAN+rVV10, 0.33 (29%) in optB88-vdW and 0.29 (25%) in RPBE. In rev-vdW-DF2, all of them were too strong. RPBE's error is mostly that of NH₃ and two alkanes, which it binds too weakly or not at all. In rev-vdW-DF2, 7 differences between them of over 0.2 eV (0.61 on average) were 25% off, and 100% had the right sign. So rev-vdW-DF2 missed our pass mark (0.2 eV and 25%, with differences under 50% off and 85% right in sign). Trends between faces are barely tested. No measured case had a halogen, a precursor or a large ligand, or was on Mo or a compound.", "In all 26 whole reactions that were checked against tabulated enthalpies (of metal halides, carbonyls and RuO₄), all four methods put the way from the gaseous precursor to the film too far uphill, by a mean 1.6 to 1.9 eV a molecule (47% to 57% of the mean size). Their spread doesn't show this error, and how it's shared among the steps is unknown.", "A random 75 early fragments were searched again, about three times as hard and from another seed. In rev-vdW-DF2 that found a state over 0.1 eV lower (3% of a mean formation energy) in 6 of them, by at most 0.8 eV. The larger ones among them had had about 50 to 65 starts on PET-MAD, where later ones have 112."], "formation_energy_eV": {"reaction": "Sc(solid) + 6 CH4(g) + 3 NH3(g) → Sc(CH3NCH2)(N(CH3)2)2* + 8 H2(g)", "rev-vdW-DF2": 0.79, "r²SCAN+rVV10": 1.26, "optB88-vdW": 0.32, "RPBE": 4.07, "range": "3.75 eV, 233% of their mean size (0.94 eV without RPBE)", "signs": "agree"}, "in_rev-vdW-DF2": {"bonded": "Sc to 4 Sc and 1 Si; C to 1 Sc; N to 1 Sc (×3)", "bonds_to_the_slab_Å": {"Sc1–Si(s)": [2.62], "Sc1–Sc(s)": [3.19, 3.21, 3.37, 3.43], "C2–Sc(s)": [2.41], "N5–Sc(s)": [2.22], "N14–Sc(s)": [2.27], "N23–Sc(s)": [2.28]}, "own_bonds_Å": {"Sc1–C2": 2.29, "Sc1–N5": 2.19, "C2–N5": 1.47, "N5–C6": 1.46, "Sc1–N14": 2.22, "C10–N14": 1.47, "N14–C15": 1.47, "Sc1–N23": 2.23, "C19–N23": 1.47, "N23–C24": 1.47}, "bader_charge_e": -1.11, "bader_charges_e": {"Sc1": 1.68, "C2": -0.23, "N5": -1.21, "C6": 0.32, "C10": 0.3, "N14": -1.22, "C15": 0.31, "C19": 0.29, "N23": -1.21, "C24": 0.31}, "work_function_eV": {"clean": 2.94, "with_it": 2.86}, "d_band_centre_of_the_bonded_atoms_when_clean_eV": 1.38, "largest_move_of_a_slab_atom_Å": 0.2, "wavenumbers_cm-1": "66 77 83 89 104 118 130 141 145 149 162 177 185 192 199 228 241 244 255 272 276 289 304 329 351 374 437 468 476 478 852 885 889 1012 1025 1028 1064 1068 1071 1079 1082 1086 1111 1113 1114 1155 1193 1196 1379 1380 1383 1395 1402 1404 1407 1408 1415 1418 1432 1437 1440 1446 1447 1454 2692 2729 2809 2810 2833 2835 2841 2844 2846 2875 2878 2881 2937 2968 2985 3001 3017", "poses_and_their_eV_above_it_on_the_structures_mesh": [["Sc to 4 Sc and 1 Si; C to 1 Sc; N to 1 Sc (×3)", 0.0], ["Sc to 4 Sc and 1 Si; C to 1 Sc; N to 1 Sc (×3)", 0.07]], "structure_Å": "Sc1 0.00 0.00 2.07; C2 0.74 -2.16 2.27; H3 0.29 -2.18 3.31; H4 1.09 -3.22 2.11; N5 1.83 -1.19 2.19; C6 2.81 -1.30 3.28; H7 2.34 -1.13 4.27; H8 3.61 -0.55 3.16; H9 3.28 -2.30 3.30; C10 -0.26 3.12 3.04; H11 -1.21 3.25 2.49; H12 -0.50 2.84 4.08; H13 0.24 4.11 3.08; N14 0.59 2.12 2.37; C15 1.90 2.16 3.03; H16 2.61 1.47 2.56; H17 1.83 1.92 4.12; H18 2.36 3.18 2.97; C19 -2.93 1.07 3.06; H20 -2.80 2.01 2.51; H21 -4.02 0.86 3.10; H22 -2.60 1.23 4.10; N23 -2.21 -0.03 2.40; C24 -2.64 -1.28 3.04; H25 -3.74 -1.44 2.93; H26 -2.44 -1.27 4.13; H27 -2.14 -2.15 2.60; Si(s) 0.07 -0.16 -0.54; Sc(s) -2.57 0.29 0.17; Sc(s) 0.45 2.51 0.14; Sc(s) 2.67 -0.78 0.18; Sc(s) -0.18 -2.83 0.15"}, "run_times": ["a search for a fragment's poses with the learned potential PET-MAD (115 atoms): 1,432 s on 16 vCPUs (Intel Xeon).", "relaxations with a learned potential, and not DFT (115 atoms): 29 s on one shared H100.", "rev-vdW-DF2 relaxation of a slab, 3 runs (88 to 115 atoms): 95 to 374 s each on 16 vCPUs (AMD EPYC, Intel Xeon).", "rev-vdW-DF2 single point on a slab, with a search for lower electronic states, 3 runs (88 to 115 atoms): 84 to 350 s each on 16 vCPUs (AMD EPYC, Intel Xeon).", "r²SCAN+rVV10 single point on a slab, with a search for lower electronic states, 2 runs (88 to 115 atoms): 126 to 153 s each on 16 vCPUs (AMD EPYC).", "optB88-vdW single point on a slab, with a search for lower electronic states, 2 runs (88 to 115 atoms): 48 to 90 s each on 16 vCPUs (Intel Xeon).", "RPBE single point on a slab, with a search for lower electronic states, 2 runs (88 to 115 atoms): 42 to 127 s each on 16 vCPUs (AMD EPYC, Intel Xeon).", "rev-vdW-DF2 force constants of an adsorbate by finite differences in the DFT code, 5 runs (115 atoms): 698 to 1,010 s each on 16 vCPUs (AMD EPYC, Intel Xeon)."]}